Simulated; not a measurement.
{"formula": "Sr2Mg4InGe3", "space_group": "P-4m2", "property": "relaxed structure and formation energy", "method": {"name": "r²SCAN", "program": "dft", "known_error": "On alloys and other crystals with few anions or none in our tests, it missed measured formation enthalpies by 0.05 eV per atom and volumes by 1.5% on average. Its competing phases and elements may have used any of our builds. Put on one zero, their energies agreed within 0.13 meV per atom in nine of ten, but about one magnetic run in fifty ended in another state."}, "notes": ["A learned potential took the relaxation's first steps, and DFT finished it. No distortion of lower symmetry was looked for, except any that an order of spins or orbitals brings, so the crystal may be unstable against one.", "The hull is built from a list of measured and predicted phases of these elements, in the same method. Most of those were relaxed by a learned potential and then loosely by DFT, which in a few left the potential's cell as it was.", "The states at the Fermi level are averaged over about 0.1 eV.", "A label such as Mg1 counts that element's sites, in the structure's order.", "Our list of phases has no other structure of this formula, so none was compared."], "values": {"formation_energy_eV_per_atom": -0.465, "energy_above_hull_meV_per_atom": 57, "cohesive_energy_eV_per_atom": 2.91, "band_gap_eV": 0.0, "states_at_fermi_level_per_eV_per_atom": 0.23, "unenhanced_sommerfeld_coefficient_mJ_per_K2_per_mol_of_atoms": 0.54, "density_g_per_cm3": 4.13, "volume_Å3_per_atom": 24.31, "magnetic_order": "none", "dimensions_of_bonding": 3, "is_polar": false, "nearest_neighbours_Å": {"Mg–Ge": 2.62, "Mg–In": 2.82, "Sr–Ge": 3.48}, "neighbours": {"Sr": "6 Ge (4 at 3.48 and 2 at 3.76 Å), 8 Mg (4 at 3.49 and 4 at 3.65 Å) and 2 In at 3.76 Å [1 more Ge at 4.41 Å]", "Mg1 and Mg2": "4 Ge at 2.76 Å, 4 Mg at 3.23 Å and 4 Sr at 3.65 Å", "Mg3": "3 Ge (1 at 2.62 and 2 at 2.82 Å), 2 In at 2.82 Å and 4 Sr at 3.49 Å", "In": "4 Mg at 2.82 Å, 4 Ge at 3.23 Å and 4 Sr at 3.76 Å [distorted cuboctahedron]", "Ge1": "4 Mg at 2.82 Å, 4 In at 3.23 Å and 4 Sr at 3.76 Å [distorted cuboctahedron]", "Ge2": "5 Mg (1 at 2.62 and 4 at 2.76 Å) and 4 Sr at 3.48 Å"}, "lowest_mixture_of_other_formulas": [{"formula": "SrMg4Ge3", "space_group": "P4/mmm", "share_of_atoms": 0.4, "formation_energy_eV_per_atom": -0.461, "structure_is_by_analogy": true}, {"formula": "SrMgGe", "space_group": "P4/nmm", "share_of_atoms": 0.3, "formation_energy_eV_per_atom": -0.64, "structure_is_by_analogy": true}, {"formula": "Mg2Ge", "space_group": "Fm-3m", "share_of_atoms": 0.15, "formation_energy_eV_per_atom": -0.351, "structure_is_from": "the Materials Project"}, {"formula": "SrIn2", "space_group": "P6_3/mmc", "share_of_atoms": 0.15, "formation_energy_eV_per_atom": -0.621, "structure_is_from": "the Materials Project"}], "energy_above_that_mixture_meV_per_atom": 57}, "structure": {"cell": {"a": 4.564, "c": 11.673}, "sites": [["Sr", "2g", 0, 0.5, 0.2443], ["Mg", "1a", 0, 0, 0], ["Mg", "1b", 0.5, 0.5, 0], ["Mg", "2g", 0, 0.5, 0.6425], ["In", "1c", 0.5, 0.5, 0.5], ["Ge", "1d", 0, 0, 0.5], ["Ge", "2g", 0, 0.5, 0.8667]], "relaxed_in": "r²SCAN", "before_relaxation": {"source": "a calculated one from the Alexandria database", "space_group": "P-4m2", "cell": {"a": 4.606, "c": 11.706}, "sites": [["Sr", "2g", 0, 0.5, 0.2454], ["Mg", "1a", 0, 0, 0], ["Mg", "1b", 0.5, 0.5, 0], ["Mg", "2g", 0, 0.5, 0.6413], ["In", "1c", 0.5, 0.5, 0.5], ["Ge", "1d", 0, 0, 0.5], ["Ge", "2g", 0, 0.5, 0.8667]]}}, "notes_on_the_results": {"notes": ["The formation energy is relative to fcc Sr (ferromagnetic in r²SCAN, unlike the real metal; the moments lower that metal by about 8 meV per Sr atom), hcp Mg, tetragonal In and diamond Ge.", "No lower state came from starting with parallel or opposed spins."]}, "run_times": {"relaxation_and_ground_state": ["The learned potential PET-MAD, first guess at the structure, which DFT may not use (10 atoms): 8 s on 4 vCPUs (AMD EPYC).", "r²SCAN single point, 7 runs: from 11 s (10 atoms, 36 k-points, spin-polarised) to 35 s (20 atoms, 64 k-points, spin-polarised, light settings) on 4 vCPUs (AMD EPYC), summing to 2.7 min.", "r²SCAN single point (20 atoms, 64 k-points, spin-polarised, light settings): 20 s on 16 vCPUs (Intel Xeon).", "r²SCAN relaxation (10 atoms, 192 k-points, 6 steps): 11 s on 16 vCPUs (AMD EPYC).", "r²SCAN single point with band energies (10 atoms, 196 k-points, bands at 93 k-points): 12 s on 16 vCPUs (AMD EPYC).", "Together these used 23 vCPU-minutes."]}}